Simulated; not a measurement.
{"formula": "GdAu2", "space_group": "I4/mmm", "property": "plasma frequency and Fermi velocity", "method": {"name": "r²SCAN", "program": "The DFT code and BoltzTraP2 26.3.1", "known_error": "In our tests on 28 metals, its plasma frequencies missed the measured ones by 13% in the median and were mostly too high, most of all in the magnets Fe and FeSn, at 1.7 and 2.6 times the measured."}, "notes": ["BoltzTraP2 interpolated the bands from 276 irreducible k-points. The sums over the Fermi surface are at 300 K, without spin–orbit coupling, averaged over magnetic domains. The plasma frequency is Drude's, unscreened. All electrons are taken to have one mean free path λ, which isn't calculated. Correlations that make electrons heavier are left out.", "These are the figures of the magnetic order that is given, and can change much with that order.", "The remaining notes are on the crystal's structure and ground state.", "r²SCAN can choose the wrong magnetic order in a metal."], "caution": "The crystal's structure or ground state is in some doubt; see the notes after the results.", "structure": {"cell": {"a": 3.763, "c": 9.075}, "sites": [["Gd", "2a", 0, 0, 0], ["Au", "4e", 0, 0, 0.3343]], "relaxed_in": "r²SCAN", "starting_structure": "a calculated one from the Materials Project"}, "values": {"plasma_frequency_eV": 4.6, "rms_fermi_velocity_1e5_m_per_s": 6.53, "resistivity_times_mean_free_path_1e-16_ohm_m2": 16.3, "lowest_plasma_frequency_eV": 4.42, "highest_plasma_frequency_eV": 4.95, "resistivity_times_mean_free_path_along_best_axis_1e-16_ohm_m2": 13.7, "resistivity_times_mean_free_path_along_worst_axis_1e-16_ohm_m2": 18.1}, "ground_state": {"method": "r²SCAN", "program": "dft", "energy_above_hull_meV_per_atom": 0, "magnetic_order": "antiferromagnetic"}, "notes_on_the_results": {"notes": ["The plasma frequency is 4.42 eV in the ab plane and 4.95 along c, with a root mean square of 4.60. On their own k-mesh, these sums have 0.41 states per eV and atom at the Fermi level.", "The resistivity times λ is 18.1 × 10⁻¹⁶ Ω m² in the ab plane and 13.7 along c, with a harmonic mean of 16.3.", "The remaining notes are on the crystal's structure and ground state.", "Learned potentials relaxed some other structures of this formula and put them higher, and DFT didn't calculate them, so one may still be lower."]}, "run_times": {"this_property": ["r²SCAN single point with band energies, 3 runs (6 atoms, 1,944 k-points, spin-polarised): from 20 s (bands at 108 k-points) to 25 s (bands at 276 k-points) on 16 vCPUs (AMD EPYC), summing to 68 s.", "BoltzTraP2, band interpolation and Boltzmann transport, 2 runs (6 atoms, 8 bands): 10 s (108 irreducible k-points) and 12 s (276 irreducible k-points) on 4 vCPUs (AMD EPYC).", "Together these used 20 vCPU-minutes."]}}